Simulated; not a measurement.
{"formula": "Au4SnP10", "space_group": "R3m", "property": "plasma frequency and Fermi velocity", "method": {"name": "r²SCAN", "program": "The DFT code and BoltzTraP2 26.3.1", "known_error": "In our tests on 28 metals, its plasma frequencies missed the measured ones by 13% in the median and were mostly too high, most of all in the magnets Fe and FeSn, at 1.7 and 2.6 times the measured."}, "notes": ["BoltzTraP2 interpolated the bands from 198 irreducible k-points. The sums over the Fermi surface are at 300 K, without spin–orbit coupling. The plasma frequency is Drude's, unscreened. All electrons are taken to have one mean free path λ, which isn't calculated. Correlations that make electrons heavier are left out."], "caution": "Some of these results are doubtful; see the notes after them.", "structure": {"cell": {"a": 7.433, "c": 18.408}, "sites": [["Au", "3a", 0, 0, 0], ["Au", "9b", 0.143, 0.857, 0.4637], ["Sn", "3a", 0, 0, 0.58], ["P", "3a", 0, 0, 0.1301], ["P", "9b", 0.1575, 0.8425, 0.3315], ["P", "9b", 0.1734, 0.8266, 0.8351], ["P", "9b", 0.1739, 0.8261, 0.9541]], "relaxed_in": "r²SCAN", "starting_structure": "a calculated one, made by putting other elements into a structure from the Materials Project or the Crystallography Open Database and relaxing it with the learned potential PET-OMat"}, "values": {"plasma_frequency_eV": 0.98, "rms_fermi_velocity_1e5_m_per_s": 5.31, "resistivity_times_mean_free_path_1e-16_ohm_m2": 279, "lowest_plasma_frequency_eV": 0.93, "highest_plasma_frequency_eV": 1.0, "resistivity_times_mean_free_path_along_best_axis_1e-16_ohm_m2": 257, "resistivity_times_mean_free_path_along_worst_axis_1e-16_ohm_m2": 337}, "ground_state": {"method": "r²SCAN", "program": "dft", "energy_above_hull_meV_per_atom": 1, "magnetic_order": "none"}, "notes_on_the_results": {"notes": ["The plasma frequency is 1.00 eV in the ab plane and 0.93 along c, with a root mean square of 0.98. On their own k-mesh, these sums have 0.025 states per eV and atom at the Fermi level.", "The resistivity times λ is 257 × 10⁻¹⁶ Ω m² in the ab plane and 337 along c, with a harmonic mean of 279.", "In this method it has few carriers, whose number rests on a slight overlap of the bands, so these figures are only rough."]}, "run_times": {"this_property": ["r²SCAN single point with band energies, 5 runs (15 atoms, 196 k-points): from 13 s (bands at 40 k-points) to 31 s (bands at 320 k-points) on 16 vCPUs (AMD EPYC), summing to 2.0 min.", "BoltzTraP2, band interpolation and Boltzmann transport, 3 runs (15 atoms, 2 bands): from 2 s (40 irreducible k-points) to 2 s (198 irreducible k-points) on 4 vCPUs (AMD EPYC), summing to 6 s.", "Together these used 33 vCPU-minutes."]}}